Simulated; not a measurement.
{"formula": "V5S8", "space_group": "C2/m", "property": "Bader charges", "method": {"name": "r²SCAN, with Bader's analysis of the density", "program": "our DFT code", "known_error": "In our tests on over 100 crystals, our DFT code's and VASP's mean charges of an element differed by 0.01 e in the median, and by about 0.3 e at most, in perchlorates, where our DFT code's match a calculation with all the electrons."}, "notes": ["Sites are numbered by element in the order of the structure's list, and are given only where an element's atoms differ by 0.05 e or more.", "A Bader charge is not an oxidation state: in a salt it's usually smaller, and in an alloy it also counts how the atoms share the space.", "Our own script averages the atoms' charges, and gives any maximum of the density on a bond between two like atoms of a non-metal or metalloid to those atoms.", "The remaining notes are on the crystal's structure and ground state.", "r²SCAN can choose the wrong magnetic order, or give one to a crystal that really has none."], "caution": "The crystal's structure or ground state is in some doubt; see the notes after the results.", "values": {"mean_charges_e": {"V": 1.53, "S": -0.95}, "charges_of_unlike_sites_e": {"S1": -0.98, "S2": -0.87, "S3": -0.98}, "mean_basin_volumes_Å3": {"V": 9.3, "S": 22.4}}, "structure": {"cell": {"a": 11.388, "b": 6.846, "c": 8.058, "beta": 134.02}, "sites": [["V", "2a", 0, 0, 0], ["V", "4h", 0, 0.2804, 0.5], ["V", "4i", 0.2778, 0, 0.0352], ["S", "4i", 0.0141, 0, 0.3186], ["S", "4i", 0.4435, 0, 0.6577], ["S", "8j", 0.21, 0.2457, 0.1675]], "relaxed_in": "r²SCAN", "starting_structure": "a calculated one from the Materials Project"}, "ground_state": {"method": "r²SCAN", "program": "our DFT code", "energy_above_hull_meV_per_atom": 0, "magnetic_order": "antiferromagnetic"}, "notes_on_the_results": {"notes": ["The remaining notes are on the crystal's structure and ground state.", "Only estimates put some other structures of this formula higher, so one may still be lower. They rest partly on a stored DFT result in our DFT code's r²SCAN+rVV10, shifted by a fit to the scale of our DFT code's r²SCAN, and partly on a structure that a learned potential relaxed, and DFT didn't.", "In its magnetic order, a distortion strains the crystal by up to 0.9% and shifts atoms by up to 0.07 Å, which is averaged out in the structure that is given.", "Calculated moments can open a gap as narrow as this crystal's in one that is really a metal, as r²SCAN's do in TaSe₂, though a real gap may also be wider."]}, "run_times": {"this_property": ["Our DFT code, r²SCAN single point with Bader charges (26 atoms, 90 k-points, spin-polarised): 60 s on 16 vCPUs (Intel Xeon)."]}}